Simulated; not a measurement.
{"formula": "Cs3Sc3TiS8", "space_group": "R-3m", "property": "effective masses", "method": {"name": "r²SCAN+rVV10 without spin–orbit coupling or phonons, as the bare bands' conductivity masses, averaged over each edge's carriers at 300 K", "program": "The DFT code and BoltzTraP2 26.3.1", "known_error": "In our tests against HSE06 with spin–orbit coupling, r²SCAN's mean masses were 8% off for the electrons of 12 semiconductors and 13% off for the holes of nine, which were mostly too light."}, "notes": ["A carrier's mass is the harmonic mean over directions.", "The distance to the next band is the least at one k-point, among the states within 0.1 eV of the edge.", "A density-of-states mass gives the effective density of states at 300 K, and can lie under the conductivity mass where a band isn't parabolic.", "Spin–orbit coupling splits a degenerate valence top, and can make the holes' density-of-states mass lighter.", "The remaining notes are on the crystal's structure and ground state.", "The gap in r²SCAN+rVV10 is typically 20 to 30% too narrow, by our tests."], "values": {"electron_mass_mₑ": 1.2, "electron_masses_by_direction_mₑ": {"in the ab plane": 1.1, "along c": 1.5}, "electron_density_of_states_mass_mₑ": 1.0, "effective_density_of_conduction_states_at_300_K_per_cm3": 2.6e+19, "conduction_bottom_at": "Γ", "distance_to_the_next_conduction_band_eV": 0.1, "hole_mass_mₑ": 0.69, "hole_masses_by_direction_mₑ": {"in the ab plane": 0.47, "along c": 18}, "hole_density_of_states_mass_mₑ": 1.9, "effective_density_of_valence_states_at_300_K_per_cm3": 6.6e+19, "valence_top_at": "Γ", "distance_to_the_next_valence_band_eV": 0.0}, "structure": {"cell": {"a": 7.478, "c": 24.234}, "sites": [["Cs", "9d", 0.5, 0, 0.5], ["Sc", "9e", 0.5, 0, 0], ["Ti", "3a", 0, 0, 0], ["S", "6c", 0, 0, 0.2755], ["S", "18h", 0.1598, 0.8402, 0.0566]], "relaxed_in": "r²SCAN+rVV10", "starting_structure": "a calculated one from the Alexandria database"}, "ground_state": {"method": "r²SCAN+rVV10", "program": "dft", "energy_above_hull_meV_per_atom": 47, "magnetic_order": "none"}, "notes_on_the_results": {"notes": ["Two bands meet at the valence top, to within 5 meV."]}, "run_times": {"this_property": ["r²SCAN+rVV10 single point with band energies, 6 runs (15 atoms, 25 k-points): from 11 s (bands at 28 k-points) to 44 s (bands at 320 k-points) on 16 vCPUs (Intel Xeon), summing to 2.5 min.", "BoltzTraP2, band interpolation and Boltzmann transport (15 atoms, 6 bands, 367 irreducible k-points): 17 s on 4 vCPUs (AMD EPYC).", "Together these used 42 vCPU-minutes."]}}